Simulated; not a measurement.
{"formula": "CaZr2F10", "space_group": "C2/c", "property": "band gap under pressure", "method": {"name": "r²SCAN, from cells of slightly less and more volume with the shape and atoms relaxed, at 0 K", "program": "dft", "known_error": "In our tests of r²SCAN on nine mostly stiff crystals without moments, the gap's dE/d ln V was on average 1.0 eV from the measured one and its dE/dP 7 meV per GPa, though a soft crystal's error per GPa can be many times that."}, "notes": ["The remaining notes are on the crystal's structure and ground state.", "The gap of a halide in r²SCAN is typically 25 to 35% too narrow, by our tests."], "caution": "Some of these results are doubtful; see the notes after them.", "structure": {"cell": {"a": 5.582, "b": 15.822, "c": 8.809, "beta": 106.37}, "sites": [["Ca", "4e", 0, 0.0709, 0.25], ["Zr", "8f", 0.1821, 0.3508, 0.0742], ["F", "4e", 0, 0.3245, 0.25], ["F", "4e", 0, 0.8101, 0.25], ["F", "8f", 0.1206, 0.2167, 0.0673], ["F", "8f", 0.1529, 0.3654, 0.5786], ["F", "8f", 0.1883, 0.0656, 0.0546], ["F", "8f", 0.2389, 0.4551, 0.2064]], "relaxed_in": "r²SCAN", "starting_structure": "a guess, made by putting other elements into another crystal's structure, and relaxing or resizing it with learned potentials"}, "values": {"gap_slope_with_pressure_meV_per_GPa": null, "gap_slope_with_log_volume_eV": null, "least_direct_gap_slope_with_log_volume_eV": -0.44, "hydrostatic_bulk_modulus_GPa": 47.3}, "ground_state": {"method": "r²SCAN", "program": "dft", "energy_above_hull_meV_per_atom": 36, "band_gap_eV": 6.67, "magnetic_order": "none"}, "notes_on_the_results": {"notes": ["With 2% less and more volume (steps of 0.02 in ln V), and the shape and atoms relaxed, the pressure changes by +1.00 and −0.89 GPa, which is a bulk modulus of 47.3 GPa. Each 1% of volume changes a by 0.29%, b by 0.62% and c by 0.13%, and the angles too.", "The r²SCAN gap changes by +8 meV when squeezed and by −21 meV when stretched. Those make no single slope, as the top of the valence bands moves to another k-point when stretched. The squeezed side alone gives a dE/d ln V of −0.40 eV and the stretched side −1.04, and neither counts as a result.", "The least direct gap changes by +8 meV when squeezed and by −10 meV when stretched, so its dE/d ln V is −0.44 eV and its dE/dP is 9.3 meV per GPa.", "A slope of under 1 eV in the volume is within the method's error, so even its sign is unsure."]}, "run_times": {"this_property": ["r²SCAN relaxation in a fixed cell, 9 runs (26 atoms, 120 k-points): from 17 s (3 steps) to 42 s (6 steps) on 16 vCPUs (AMD EPYC), summing to 4.0 min.", "r²SCAN single point with band energies, 3 runs (26 atoms, 24 k-points): from 9 s to 12 s (both of those: bands at 30 k-points) on 16 vCPUs (AMD EPYC), summing to 32 s.", "Together these used 73 vCPU-minutes."]}}